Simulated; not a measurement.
{"formula": "C22H40N6NiO2", "space_group": "P-1", "property": "effective masses", "method": {"name": "r²SCAN+rVV10 without spin–orbit coupling or phonons, as the bare bands' conductivity masses, averaged over each edge's carriers at 300 K", "program": "The DFT code and BoltzTraP2 26.3.1"}, "notes": ["A carrier's mass is the harmonic mean over directions.", "The distance to the next band is the least at one k-point, among the states within 0.1 eV of the edge.", "A density-of-states mass is that of one band with both spins which would hold as many carriers.", "The moments are held in their order, which a real crystal may have lost at 300 K. Another order, even of nearly the same energy, can halve or double a heavy mass.", "Values are capped at 50 mₑ. A heavier mass is only rough, and the interpolation's noise can make it far too light.", "Coordinates of k are in the reciprocal axes of the conventional cell.", "The remaining notes are on the crystal's structure and ground state.", "Without a U, the gap in r²SCAN+rVV10 of a compound with moments on an open d shell can be several times too narrow.", "r²SCAN+rVV10 can choose the wrong magnetic order, or give one to a crystal that really has none."], "caution": "Some of these results are doubtful; see the notes after them.", "values": {"electron_mass_mₑ": "over 50", "electron_masses_by_direction_mₑ": {"at 3° from a": "over 50", "at 21° from [011]": "over 50", "at 16° from [01−1]": "over 50"}, "electron_density_of_states_mass_mₑ": 13, "effective_density_of_conduction_states_at_300_K_per_cm3": 1.2e+21, "conduction_bottom_at": "zone-boundary point k = (0.5, 0, 0.5)", "distance_to_the_next_conduction_band_of_its_spin_eV": 0.23, "distance_to_the_conduction_bottom_of_the_other_spin_eV": 0.52, "hole_mass_mₑ": "over 50", "hole_masses_by_direction_mₑ": {"at 4° from [1−10]": 26, "at 17° from the normal to the ab plane": "over 50", "at 10° from [111]": "over 50"}, "hole_density_of_states_mass_mₑ": 11, "effective_density_of_valence_states_at_300_K_per_cm3": 8.8e+20, "valence_top_at": "Γ", "distance_to_the_next_valence_band_of_its_spin_eV": 0.67, "distance_to_the_valence_top_of_the_other_spin_eV": 0.77}, "structure": {"cell": {"a": 8.218, "b": 8.478, "c": 8.984, "alpha": 68.54, "beta": 71.72, "gamma": 77.06}, "sites": [["N", "2i", 0.0634, 0.0292, 0.7507], ["N", "2i", 0.1902, 0.7872, 0.0109], ["N", "2i", 0.1956, 0.1381, 0.9702], ["H", "2i", 0.0332, 0.0239, 0.2553], ["H", "2i", 0.0649, 0.4151, 0.848], ["H", "2i", 0.0358, 0.4211, 0.2974], ["H", "2i", 0.0954, 0.2187, 0.514], ["H", "2i", 0.1169, 0.4461, 0.0853], ["H", "2i", 0.1159, 0.6912, 0.8627], ["H", "2i", 0.1518, 0.2653, 0.6665], ["H", "2i", 0.1369, 0.5831, 0.4215], ["H", "2i", 0.159, 0.8336, 0.5489], ["H", "2i", 0.2195, 0.7767, 0.3003], ["H", "2i", 0.2725, 1.0132, 0.4462], ["H", "2i", 0.2929, 0.8412, 1.0038], ["H", "2i", 0.3067, 0.566, 0.161], ["H", "2i", 0.3292, 0.9871, 0.7129], ["H", "2i", 0.3266, 0.5367, 0.6578], ["H", "2i", 0.3878, 0.5099, 0.9195], ["H", "2i", 0.4603, 0.7556, 0.3949], ["H", "2i", 0.4509, 0.4808, 0.3663], ["H", "2i", 0.4581, 0.1661, 0.4901], ["H", "2i", 0.499, 0.6907, 0.8212], ["Ni", "1a", 0, 0, 0], ["C", "2i", 0.0571, 0.2086, 0.6455], ["C", "2i", 0.0588, 0.5158, 0.174], ["C", "2i", 0.1243, 0.6966, 0.3146], ["C", "2i", 0.1771, 0.6364, 0.1628], ["C", "2i", 0.2253, 0.7505, 0.8546], ["C", "2i", 0.2284, 0.921, 0.7133], ["C", "2i", 0.2671, 0.8914, 0.5471], ["C", "2i", 0.3378, 0.168, 0.9466], ["C", "2i", 0.3927, 0.6323, 0.8204], ["C", "2i", 0.4283, 0.6035, 0.6546], ["C", "2i", 0.4347, 0.7732, 0.5152], ["O", "2i", 0.4804, 0.2037, 0.9211]], "relaxed_in": "r²SCAN+rVV10", "starting_structure": "a measured one from the Crystallography Open Database"}, "ground_state": {"method": "r²SCAN+rVV10", "program": "dft", "energy_above_hull_meV_per_atom": 91, "magnetic_order": "ferromagnetic", "kind_of_order_is_decided_in_this_method": false}, "notes_on_the_results": {"notes": ["Electrons, whose edge lies at the zone-boundary point k = (0.5, 0, 0.5): 75 mₑ at 3° from a, 330 at 21° from [011] and 710 at 16° from [01−1], with a harmonic mean of 170. Their density-of-states mass, that of one band with both spins which would hold as many carriers as all their valleys do, is 13.1 mₑ. At the edge's own wavevector, the next band of its spin lies 0.24 eV higher. Among the states within 0.1 eV of the edge, that vertical distance falls to about 0.23 eV. The other spin's edge lies about 0.52 eV higher.", "Holes, whose edge lies at Γ: 25.5 mₑ at 4° from [1−10], 110 at 17° from the normal to the ab plane and 860 at 10° from [111], with a harmonic mean of 60. Their density-of-states mass, that of one band with both spins which would hold as many carriers as all their valleys do, is 10.7 mₑ. At the edge's own wavevector, the next band of its spin lies 0.72 eV lower. Among the states within 0.1 eV of the edge, that vertical distance falls to about 0.67 eV. The other spin's edge lies about 0.77 eV lower.", "HSE06 puts the conduction bottom near k = (0.34, 0.15, 0.18), so the electrons' masses may differ from these.", "HSE06 puts the valence top near k = (0.34, 0.15, 0.18), so the holes' masses may differ from these.", "The gap of these bands, 2.85 eV, is well under HSE06's, 4.88, but HSE06 can overstate the gaps of such compounds, so either may be the nearer.", "The remaining notes are on the crystal's structure and ground state.", "Its volume ends 5% smaller than in the measured structure from which it began. The calculation leaves out thermal and zero-point expansion.", "The magnetic order is undecided, since the lowest states are too close to rank with confidence. The spins lie 8.2 Å or more apart and hardly couple, so they would be paramagnetic at all but the lowest temperatures."], "on_the_method": {"known_error": "We have no test on magnets or on crystals of molecules or on bands as narrow as its electrons' and holes', whose masses depend strongly on the functional, and whose real carriers often hop as small polarons."}}, "run_times": {"this_property": ["r²SCAN+rVV10 single point with band energies, 5 runs (71 atoms, 80 k-points, spin-polarised): from 41 s (bands at 52 k-points) to 3.9 min (bands at 320 k-points) on 16 vCPUs, summing to 9.4 min.", "BoltzTraP2, band interpolation and Boltzmann transport (71 atoms, 3 bands, 52 irreducible k-points): 3 s on 4 vCPUs (AMD EPYC).", "Together these used 2.5 vCPU-hours."]}}